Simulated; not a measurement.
{"formula": "MgZnRhO4", "space_group": "Imma", "property": "lattice thermal conductivity", "of": {"temperature_K": 300}, "method": {"name": "harmonic phonons by finite displacements in r²SCAN", "program": "Our DFT code for the forces and phonopy 4.13 for the interpolation, with our own scripts for the force constants and sums", "known_error": "In our tests of r²SCAN, 11 of 136 crystals with a measured structure had an imaginary mode, and in 7 crystals whose lowest mode was at 20i to 73i cm⁻¹, VASP's lay within 9 cm⁻¹ of it."}, "notes": ["The electrons are smeared by 0.15 eV, which weakens any anomaly that comes from the Fermi surface.", "The k-points can move a metal's low modes far: in our tests a denser mesh raised one by half in one metal, and made a large imaginary one real in another.", "The spectrum is that of this magnetic state, and weak moments that the real metal lacks could hide an instability.", "Wavevectors q are in the reciprocal axes of the conventional cell.", "The remaining notes are on the crystal's structure and ground state.", "Without a U, r²SCAN can turn an insulating oxide or halide with moments into a metal.", "r²SCAN can give a metal moments that are too large, or that the real one lacks, and can choose the wrong order."], "caution": "Some of these results are doubtful; see the notes after them.", "structure": {"cell": {"a": 5.886, "b": 6.082, "c": 8.403}, "sites": [["Mg", "4c", 0.25, 0.25, 0.25], ["Zn", "4e", 0, 0.25, 0.6413], ["Rh", "4a", 0, 0, 0], ["O", "8h", 0, 0.0172, 0.2339], ["O", "8i", 0.2278, 0.25, 0.0025]], "relaxed_in": "r²SCAN", "starting_structure": "a calculated one from the Alexandria database"}, "values": {"conductivity_W_per_m_K": null}, "ground_state": {"method": "r²SCAN", "program": "our DFT code", "energy_above_hull_meV_per_atom": 15, "magnetic_order": "antiferromagnetic", "kind_of_order_is_decided_in_this_method": false}, "notes_on_the_results": {"notes": ["No conductivity was calculated, since the Boltzmann equation needs every phonon to be real.", "The imaginary modes weren't calculated again with more k-points, although too few can make one where the bands are steep.", "There are imaginary modes at 1 of the 5 wavevectors that were calculated. The lowest calculated mode is 312i cm⁻¹ at the zone-boundary point q = (0, 0, 1). It has 100% of its kinetic energy on O, and moves the atoms mostly along b. O moves furthest. So in r²SCAN the crystal would distort at 0 K, but that functional can invent such a mode in a magnetic metal. In our test it gave a stable ferromagnet (hcp Co) a mode of about 250i cm⁻¹ in two codes, where PBEsol has a real one at 266 cm⁻¹.", "The remaining notes are on the crystal's structure and ground state.", "The magnetic order is undecided, since the lowest states are too close to rank with confidence.", "The ground state leaves out spin–orbit coupling, which is strong on Rh, and can change or remove the moments, and with them the order and any gap."]}, "run_times": {"this_property": ["Our DFT code, r²SCAN single point, 65 runs (spin-polarised): from 24 s (14 atoms, 360 k-points) to 3.0 min (28 atoms, 180 k-points) on 16 vCPUs, summing to 93 min.", "phonopy, phonon spectrum and thermal properties from given force constants (14 atoms): 3 s on 4 vCPUs (AMD EPYC).", "phonopy, phonon density of states from given force constants (14 atoms): 3 s on 4 vCPUs (AMD EPYC).", "Together these used 25 vCPU-hours."]}}